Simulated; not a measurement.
{"formula": "ZnAl2Br8", "space_group": "C2/m", "property": "effective masses", "method": {"name": "r²SCAN+rVV10 without spin–orbit coupling or phonons, as the bare bands' conductivity masses, averaged over each edge's carriers at 300 K", "program": "The DFT code and BoltzTraP2 26.3.1", "known_error": "We have no test on bands as narrow as its holes', whose masses depend strongly on the functional, and whose real carriers often hop as small polarons, while in our tests the electrons' masses of 12 semiconductors were 8% off HSE06's."}, "notes": ["A carrier's mass is the harmonic mean over directions.", "The distance to the next band is the least at one k-point, among the states within 0.1 eV of the edge.", "Coordinates of k are in the reciprocal axes of the conventional cell.", "The remaining notes are on the crystal's structure and ground state.", "The gap of a halide in r²SCAN+rVV10 is typically 25 to 35% too narrow, by our tests."], "caution": "The crystal's structure or ground state is in some doubt; see the notes after the results.", "values": {"electron_mass_mₑ": 0.85, "electron_masses_by_direction_mₑ": {"at 12° from a": 0.61, "along b": 0.93, "at 12° from the normal to the ab plane": 1.2}, "electron_density_of_states_mass_mₑ": 0.78, "effective_density_of_conduction_states_at_300_K_per_cm3": 1.7e+19, "conduction_bottom_at": "Γ", "distance_to_the_next_conduction_band_eV": 0.94, "hole_mass_mₑ": 3.0, "hole_masses_by_direction_mₑ": {"along b": 1.4, "at 3° from c": 4.9, "at 3° from the normal to the bc plane": 14}, "hole_density_of_states_mass_mₑ": 6.1, "effective_density_of_valence_states_at_300_K_per_cm3": 3.7e+20, "valence_top_at": "near k = (0.29, 0, 0.09)", "distance_to_the_next_valence_band_eV": 0.01}, "structure": {"cell": {"a": 13.243, "b": 8.01, "c": 6.235, "beta": 91.68}, "sites": [["Zn", "2a", 0, 0, 0], ["Al", "4i", 0.1758, 0, 0.6233], ["Br", "4i", 0.1716, 0, 0.2517], ["Br", "4i", 0.34, 0, 0.732], ["Br", "8j", 0.0839, 0.2232, 0.764]], "relaxed_in": "r²SCAN+rVV10", "starting_structure": "a calculated one from the Alexandria database"}, "ground_state": {"method": "r²SCAN+rVV10", "program": "dft", "energy_above_hull_meV_per_atom": 21, "magnetic_order": "none"}, "notes_on_the_results": {"notes": ["The valence band comes within 0.02 eV of its top at Γ too.", "The remaining notes are on the crystal's structure and ground state.", "The crystal's relaxation moved far from the starting structure."]}, "run_times": {"this_property": ["r²SCAN+rVV10 single point with band energies, 5 runs (11 atoms, 30 k-points): from 4 s (bands at 48 k-points) to 18 s (bands at 320 k-points) on 16 vCPUs, summing to 57 s.", "r²SCAN+rVV10 single point with band energies, 2 runs (11 atoms, 30 k-points): 7 s (bands at 21 k-points) and 7 s (bands at 1 k-point) on 4 vCPUs.", "BoltzTraP2, band interpolation and Boltzmann transport (11 atoms, 7 bands, 580 irreducible k-points): 28 s on 4 vCPUs (Intel Xeon).", "Together these used 18 vCPU-minutes."]}}